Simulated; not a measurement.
{"formula": "TaV2Co5", "space_group": "I4/mmm", "property": "orbital make-up of the electronic states", "method": {"name": "r²SCAN, with Löwdin's projections of the states", "program": "our DFT code", "known_error": "In our tests on 61 crystals, our DFT code and VASP agreed within 0.05 eV on a centre and 1 point on a share nine times in ten, but another choice of orbitals often changes a share by 10 to 60% of itself, and typically moves a centre by 0.1 eV, or by 0.3 for an early metal's d and 0.7 for a metal's p."}, "notes": ["Our DFT code projects the states on free atoms' orbitals, made orthogonal by Löwdin's method, and our own script averages over energy, so counts and shares are approximate.", "A shell's centre is the mean energy of the middle 80% of its filled states, over all its element's atoms, and its marks are the means around their 10% and 90% points. Its count includes its share of the bonds, so a formally empty shell has one too.", "Energies are from the Fermi level, and states are counted down to −12 eV, or −17 for Ta 5d and V 3d. A shell may have gaps between its marks, so its centre is a mean and needn't be a level. Weight in a distant band can pull a mark far out, and the centre too.", "Densities of states are of both spins, and are converged to about 5%, except beside narrow peaks and in dips. Those at the Fermi level are averaged over about 0.1 eV, so beside a steep edge they take in its tail.", "The rest of the states lies in shells that aren't named, such as most elements' outer s, or in no orbital, as between the atoms. Most metals' empty p shells aren't projected on, so their neighbours' counts and shares take in part of that weight.", "These states are calculated without spin–orbit coupling, which would split Ta 5d.", "The remaining notes are on the crystal's structure and ground state.", "r²SCAN puts the magnetic metals Cr, Fe and Co too low in energy beside many of their compounds, so one that has been made can seem unstable, most of all where that element is among its competing phases.", "r²SCAN can give a metal moments that are too large, or that the real one lacks, and can choose the wrong order."], "caution": "The crystal's structure or ground state is in some doubt; see the notes after the results.", "values": {"filled_shells": {"Ta 5d": {"electrons_per_atom": 4.2, "centre_eV": -3.04, "lower_mark_eV": -5.1, "upper_mark_eV": -0.6}, "V 3d": {"electrons_per_atom": 4.0, "centre_eV": -1.97, "lower_mark_eV": -4.2, "upper_mark_eV": -0.2}, "Co 3d": {"electrons_per_atom": 7.7, "centre_eV": -2.59, "lower_mark_eV": -4.4, "upper_mark_eV": -1.0}}, "states_at_the_fermi_level_per_eV_per_atom": 0.74, "mean_states_per_eV_per_atom_in_ranges_from_the_fermi_level": {"−1.5 to 0 eV": 1.04, "−0.3 to 0 eV": 1.21, "0 to 0.3 eV": 0.46, "0 to 1.5 eV": 0.91}, "shares_at_the_fermi_level_percent": {"V 3d": 40, "Co 3d": 31, "Ta 5d": 16, "the rest": 13}, "states_at_the_fermi_level_per_eV_per_atom_of_its_element": {"Ta 5d": 0.94, "V 3d": 1.17, "Co 3d": 0.37}}, "structure": {"cell": {"a": 4.088, "c": 11.79}, "sites": [["Ta", "2a", 0, 0, 0], ["V", "4e", 0, 0, 0.2577], ["Co", "2b", 0, 0, 0.5], ["Co", "8g", 0, 0.5, 0.129]], "relaxed_in": "r²SCAN", "starting_structure": "a calculated one from the Alexandria database"}, "ground_state": {"method": "r²SCAN", "program": "our DFT code", "energy_above_hull_meV_per_atom": 54, "magnetic_order": "ferromagnetic"}, "notes_on_the_results": {"notes": ["Within 1.5 eV of the Fermi level the density of states, per eV and atom and averaged over about 0.1 eV, is highest (2.15) at the upper end of that range. Within 1.5 eV of the Fermi level it is lowest (0.35) at +0.25 eV.", "The remaining notes are on the crystal's structure and ground state.", "The crystal's relaxation moved far from the starting structure."]}, "run_times": {"this_property": ["Our DFT code, r²SCAN single point with density of states (8 atoms, 9×9×9 k-mesh, 17×17×17 k-mesh for the density of states, spin-polarised): 36 s on 16 vCPUs (AMD EPYC)."]}}